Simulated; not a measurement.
{"formula": "La2IrPd3Ga4", "space_group": "P-4m2", "property": "electric field gradients and quadrupole couplings", "method": {"name": "r²SCAN", "program": "our DFT code", "known_error": "These runs use's own PAW data, which differ from the ground state's."}, "notes": ["The gradients are for atoms at rest. Vzz is the tensor's principal value of largest size. A coupling is the size of eQVzz/h, for the isotope's tabulated quadrupole moment Q (Stone, IAEA, INDC(NDS)-0833, 2021). A site's number counts its element's sites in the structure's order.", "Spin–orbit coupling is left out, which can move the gradients at and beside Ir. In our tests it moved some heavy elements' by next to nothing, and Bi's in Bi₂Se₃ by over half."], "caution": "Some of these results are doubtful; see the notes after them.", "structure": {"cell": {"a": 4.344, "c": 10.249}, "sites": [["La", "2g", 0, 0.5, 0.2472], ["Ir", "1a", 0, 0, 0], ["Pd", "1b", 0.5, 0.5, 0], ["Pd", "2g", 0, 0.5, 0.63], ["Ga", "1c", 0.5, 0.5, 0.5], ["Ga", "1d", 0, 0, 0.5], ["Ga", "2g", 0, 0.5, 0.8758]], "relaxed_in": "r²SCAN", "starting_structure": "a calculated one from the Alexandria database"}, "values": {"sites": {"La": {"Vzz_1e21_V_per_m2": -1.95, "asymmetry": 0.85, "isotope": "139La", "quadrupole_coupling_size_MHz": 9.72, "highest_NQR_line_MHz": 1.92}, "Ir": {"Vzz_1e21_V_per_m2": 5.17, "asymmetry": 0.0, "Vzz_axis": "along c", "isotope": "191Ir", "quadrupole_coupling_size_MHz": 102, "highest_NQR_line_MHz": 51.0}, "Pd1": {"Vzz_1e21_V_per_m2": 6.43, "asymmetry": 0.0, "isotope": "105Pd", "quadrupole_coupling_size_MHz": 103, "highest_NQR_line_MHz": 30.8}, "Pd2": {"Vzz_1e21_V_per_m2": -2.16, "asymmetry": 0.3, "isotope": "105Pd", "quadrupole_coupling_size_MHz": 34.5, "highest_NQR_line_MHz": 10.2}, "Ga1": {"Vzz_1e21_V_per_m2": -2.58, "asymmetry": 0.0, "isotope": "69Ga", "quadrupole_coupling_size_MHz": 10.7, "highest_NQR_line_MHz": 5.34}, "Ga2": {"Vzz_1e21_V_per_m2": -2.65, "asymmetry": 0.0, "isotope": "69Ga", "quadrupole_coupling_size_MHz": 11.0, "highest_NQR_line_MHz": 5.48}, "Ga3": {"Vzz_1e21_V_per_m2": 4.07, "asymmetry": 0.35, "isotope": "69Ga", "quadrupole_coupling_size_MHz": 16.8, "highest_NQR_line_MHz": 8.58}}}, "ground_state": {"method": "r²SCAN", "program": "our DFT code", "energy_above_hull_meV_per_atom": 3, "magnetic_order": "none"}, "notes_on_the_results": {"notes": ["By Löwdin's projections in our DFT code, Ir's d orbitals hold 8.10 electrons, and dxy + dx²−y² − (dxz + dyz)/2 − dz² is −0.14, with z along the axis of Vzz. These counts move charge from anions to cations, so they compare only between sites with like neighbours, and to about 0.03 electron. A positive imbalance makes Vzz more positive, but uneven p orbitals, which aren't counted, often outweigh it.", "The gradient at Pd1 and Pd2 is what is left of large parts that cancel. In our repeats of gradients over 0.3 × 10²¹ V/m² that passed our other checks, our DFT code's and VASP's sizes differed by over a quarter at 3 of 36 sites of Pd.", "The gradient at Ir is less sure than the known error says.", "At La, Pd1, Pd2, Ga1, Ga2 and Ga3, a coarser mesh of k-points may change the gradient by up to a quarter, or by 0.04 × 10²¹ V/m² where it is small.", "Where the asymmetry is near 1, Vzz's sign and axis say little."]}, "run_times": {"this_property": ["Our DFT code, r²SCAN single point with electric field gradients (10 atoms, 2,048 k-points): 2.1 min on 4 vCPUs (Intel Xeon).", "Our DFT code, r²SCAN single point with electric field gradients on a coarser k-mesh as a check (10 atoms, 968 k-points): 59 s on 4 vCPUs (Intel Xeon).", "Our DFT code, r²SCAN single point (10 atoms, 486 k-points): 44 s on 4 vCPUs (AMD EPYC).", "Together these used 15 vCPU-minutes."]}}